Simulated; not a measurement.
{"material": "amorphous Sn₆₀Al₄₀ oxide", "nominal_atomic_percent": {"Al": 14.29, "O": 64.29, "Sn": 21.43}, "how_its_cells_were_made": "The learned potential PET-MAD-S 1.6 cooled 6 melts of about 98 atoms (starting temperature 3200 to 3700 K) at 70 to 81 K/ps, with its pressure corrected to DFT's, to 45% of their starting temperature, and then to 300 K in a few ps. VASP, in r²SCAN+rVV10 without spin, then relaxed each glass's atoms and volume at 0 K. Springs kept the hot anions from pairing. So fast a quench leaves more disorder than a real glass has, and the composition may really crystallise or unmix.", "cells": 6, "density": {"method": "The volume that VASP's r²SCAN+rVV10 gave after the learned potential's quench.", "known_error": "It was 4% from the measured density (root mean square) in 45 oxide glasses and dense films.", "g_per_cm3": 5.59}, "thermal_conductivity": {"method": "Calculated by the harmonic theory of Allen and Feldman, in r²SCAN+rVV10 without spin, by our plane-wave PAW DFT code. That relaxed each cell's atoms again at its volume, to 0.003 eV/Å, and found its force constants by perturbation theory, at 500 eV and Γ. They were interpolated to 4×4×4 wavevectors, with the long-ranged forces of the Born charges. A mode's diffusivity sums its couplings to the others by the heat flux, and we gave that sum's delta function a Gaussian's standard deviation of 1.3 meV, which is four spacings of the lower half of the modes. The modes have Bose–Einstein statistics, and the structure is frozen at every temperature. Anharmonicity, the long free paths of sound waves, any electrons' heat and a film's interfaces are left out.", "known_error": "It usually reads low, and it failed its check on films. For about 55 bulk oxide glasses at room temperature, it gave a median 0.8 of the measured value, and 0.65 to 1.1 for eight in ten. About a quarter of those were measured as diffusivities, which we multiplied by our own heat capacities. For 19 oxide and nitride films the median was 0.8 too, but that range was 0.5 to 1.6, and it predicted the changes between one laboratory's films no better than assuming none. In–Zn and In–Ga–Zn oxides read 0.45 to 0.75, and no oxide of Hf or Zr could be checked. Other temperatures are nearly unchecked, and the cold values can be much lower still, as Si₃N₄'s was at 100 K.", "numerical_tests": "In tests on three to fourteen oxide cells each, other k-points, a higher cutoff or HSE06 moved the value at 300 K by under 2%. Twice the atoms moved Al₂O₃'s by 2%, and SiO₂'s by −1 ± 8%. VASP's force constants, with our own sum, agreed within 3% in two cells.", "at_300_k_w_per_m_k": 0.893, "its_standard_error_over_the_cells": 0.01, "by_cell_at_300_k_w_per_m_k": {"1": 0.843, "2": 0.892, "3": 0.88, "4": 0.92, "5": 0.896, "6": 0.928}, "thermal_diffusivity_at_300_k_mm2_per_s": 0.356, "by_temperature_w_per_m_k": {"100 K": 0.416, "150 K": 0.593, "200 K": 0.726, "250 K": 0.823, "300 K": 0.893, "400 K": 0.983, "500 K": 1.03, "600 K": 1.06}}, "minimum_thermal_conductivity": {"method": "Cahill and Pohl's formula, for comparison, with the speeds of sound from Voigt's averages of VASP's r²SCAN+rVV10 elastic constants. For those a learned potential proposed how the ions follow a strain.", "known_error": "For about 75 oxides and nitrides, the value at 300 K was a median 1.0 times the measured one, and 0.7 to 1.6 for eight in ten. Such cells' Young's moduli average about a fifth under the measured ones, so the speeds are probably a tenth low.", "longitudinal_and_transverse_speeds_km_per_s": [6.21, 3.35], "at_300_k_w_per_m_k": 1.2, "at_high_temperature_w_per_m_k": 1.4}, "thermodynamics": {"method": "Our harmonic sums over the same r²SCAN+rVV10 modes of our DFT code, at constant volume.", "known_error": "They weren't checked against measurements. They leave out anharmonicity, expansion, the glass transition and the configurational entropy.", "heat_capacity_j_per_g_k": {"100 K": 0.16, "150 K": 0.257, "200 K": 0.338, "250 K": 0.401, "300 K": 0.449, "400 K": 0.512, "500 K": 0.548, "600 K": 0.571}, "vibrational_entropy_at_300_k_j_per_k_and_mole_of_atoms": 16.8, "zero_point_energy_mev_per_atom": 77.0}, "vibrations": {"method": "Our sums over the same harmonic r²SCAN+rVV10 modes and Allen–Feldman diffusivities of our DFT code, with the cells pooled. A participation ratio is 1 where all atoms share a mode's energy equally.", "known_error": "They weren't checked against measurements. In four cells of various glasses, VASP's wavenumbers agreed within about 5 cm⁻¹ (root mean square). So small a cell describes the lowest band poorly, and overstates a localised mode's participation ratio.", "columns": ["per cent of the modes", "their mean diffusivity in mm²/s", "per cent of the conductivity at 300 K", "their mean participation ratio at Γ", "per cent of the infrared intensity at Γ, by the Born charges of every cell"], "by_wavenumber_per_cm": {"0 to 50": [0.6, 1.912, 4.2, 0.13, 0.0], "50 to 100": [4.8, 0.635, 11.8, 0.22, 0.6], "100 to 150": [7.9, 0.474, 14.3, 0.26, 1.3], "150 to 200": [7.9, 0.422, 12.4, 0.33, 2.7], "200 to 250": [8.0, 0.359, 10.3, 0.41, 4.5], "250 to 300": [7.7, 0.33, 8.7, 0.42, 5.7], "300 to 350": [7.1, 0.306, 7.0, 0.41, 8.0], "350 to 400": [6.9, 0.278, 5.8, 0.38, 7.7], "400 to 450": [6.9, 0.277, 5.4, 0.36, 8.3], "450 to 500": [6.5, 0.287, 4.9, 0.35, 9.3], "500 to 550": [6.4, 0.261, 4.0, 0.33, 9.4], "550 to 600": [5.5, 0.265, 3.2, 0.3, 10.2], "600 to 650": [5.3, 0.25, 2.6, 0.27, 9.3], "650 to 700": [5.1, 0.234, 2.1, 0.24, 7.8], "700 to 750": [4.5, 0.219, 1.6, 0.21, 5.7], "750 to 800": [4.0, 0.192, 1.1, 0.16, 4.0], "800 to 850": [2.8, 0.146, 0.5, 0.12, 2.6], "850 to 900": [1.5, 0.101, 0.2, 0.06, 1.8], "900 to 950": [0.6, 0.063, 0.0, 0.03, 1.1]}}, "dielectric_response": {"method": "Perturbation theory in r²SCAN+rVV10 by our DFT code, on a shifted 2×2×2 mesh, with the ions' part from the harmonic modes at Γ. One soft mode can dominate that part in a cell, so these are medians over every cell.", "known_error": "These weren't themselves checked against measurements. In 356 oxide cells both constants were a median 2% above those of a method in VASP, whose static constant erred by about 25% against measured oxides. That one was 1.6 to 1.8 times too high for five of nine films with much La or Zr, and only 0.4 to 0.6 of the four highest measured constants, those of Nb₂O₅, SrTa₂O₆, LaLuO₃ and a bismuth borate.", "electronic_dielectric_constant": 3.77, "static_dielectric_constant": 12.3, "mean_born_charges_e": {"Al": 2.96, "O": -2.01, "Sn": 4.05}}, "run_times": ["r²SCAN+rVV10 relaxation, perturbation theory with a field and Allen–Feldman sums in our DFT code, 6 runs (98 atoms): 359 to 511 s each on 16 vCPUs (AMD EPYC)."]}